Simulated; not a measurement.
{"formula": "Cd3ZnS4", "space_group": "P-43m", "property": "point defect", "of": {"defect": "interstitial S"}, "method": {"name": "HSE06 supercell at one k-point, with the atoms held where r²SCAN left them after a search in PBEsol, and corrected for its size", "program": "VASP 6.6.1, with our DFT code for the band gap and the permittivities, and pydefect 0.10.1 for the correction", "known_error": "This sort of defect wasn't checked systematically, but donors' levels deeper than 0.1 eV were 0.3 eV from measured ones on average, and anion vacancies' 0.5 eV."}, "notes": ["Each charge's spin was chosen at a k-point that splits degenerate levels, and in PBEsol unless another came close there, so a higher one may be the true one. Only its likeliest places were calculated, so a lower one may have been missed. Only the nearest neighbours are listed, so longer bonds may be left out.", "The remaining notes are on the crystal's structure and ground state.", "The gap in r²SCAN is typically 20 to 30% too narrow, by our tests."], "caution": "Some of these results are doubtful; see the notes after them.", "values": {"host_band_gap_eV": 2.33, "stable_charges": [2, 1, 0], "transition_levels": [{"charges": "+2/+1", "above_valence_band_eV": 0.2, "below_conduction_band_eV": 2.13}, {"charges": "+1/0", "above_valence_band_eV": 0.59, "below_conduction_band_eV": 1.74}]}, "structure": {"cell": {"a": 5.753}, "sites": [["Cd", "3c", 0, 0.5, 0.5], ["Zn", "1a", 0, 0, 0], ["S", "4e", 0.2365, 0.2365, 0.2365]], "relaxed_in": "r²SCAN", "starting_structure": "a calculated one from the Materials Project"}, "ground_state": {"method": "r²SCAN", "program": "our DFT code", "energy_above_hull_meV_per_atom": 13, "magnetic_order": "none"}, "notes_on_the_results": {"notes": ["Charges from +4 to −2 were calculated, in a supercell of 48 atoms whose images lie 10.0 Å apart. There, at one mean-value k-point, away from Γ, VASP relaxed 25 defect structures with PBEsol, and then, with r²SCAN, the best at each charge that the defect held. A relaxation stops, often at its first step in the second functional, once it is predicted to gain under 4 meV more in the first or 8 meV in the second, and that gain is counted. One that runs out of steps may have up to 50 meV left. The size correction (after Kumagai and Oba) uses a static permittivity of 9.1.", "VASP then ran HSE06 on seven of the defect's structures and on the perfect cell, with the atoms held. Those are the states that were stable in r²SCAN or might become so, and the hybrid hasn't tested any other charge. The valence-band top is the perfect cell's highest level, moved by r²SCAN's step from its k-point to the true top, and the gap of 2.3 eV is HSE06's by our DFT code.", "As the Fermi level rises through the gap, the defect's charge goes from +2 to +1, then 0. (+2/+1) lies 0.20 eV above the valence-band top and 2.13 eV below the conduction-band bottom. (+1/0) lies 0.59 eV above the valence-band top and 1.74 eV below the conduction-band bottom. No negative state was found to be stable in the gap (though the crossing (0/−2) lies only 0.18 eV inside the conduction band).", "Counting from the valence-band top, the study from r²SCAN's energies, in the same gap, has (+2/+1) at 0.05 eV; (+1/0) at 0.61 eV.", "At a charge of 0, it has 1 S at 2.12 Å and 1 Zn at 2.25 Å, and one S atom has moved 1.1 Å away from it. At a charge of +1, with one unpaired electron and 86% of the atoms' spin on two S, it has 1 S at 2.02 Å and 1 Zn at 2.33 Å, and one S atom has moved 1.1 Å away from it. At a charge of +2, it has 2 S at 2.06 to 2.14 Å, and one S atom has moved 1.0 Å off its site.", "That near the valence-band top, and at so high a charge, (+2/+1) may not lie in the gap at all, given the error of the correction for the cell's size.", "In r²SCAN another spin lay about as low at a charge of +2. The hybrid wasn't run with that spin, so such a charge may be more stable than it seems here."]}, "run_times": {"this_property": ["Our DFT code, r²SCAN single point (8 atoms, 54 k-points): 11 s on 4 vCPUs (Intel Xeon).", "Our DFT code, HSE06 single point (8 atoms, 54 k-points): 15 s on 16 vCPUs (AMD EPYC).", "Our DFT code, r²SCAN single point with band energies (8 atoms, 5×5×5 k-mesh, bands at 4 k-points): 6 s on 4 vCPUs (AMD EPYC).", "Our DFT code, r²SCAN DFPT Γ-point phonons, permittivity and Born charges with their ground state (8 atoms, 5×5×5 k-mesh, further k-points of its own for the field's response): 21 s on 16 vCPUs (AMD EPYC).", "pydefect, finite-size charge corrections, 41 runs: 1 to 4 s each on 4 vCPUs, summing to 85 s.", "Its runs, timed or not, include those on the perfect crystal, and the semilocal search for the defect's structures."]}}